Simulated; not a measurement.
{"step": "Ni(CH2CHCH2)(Cp)* → Ni(Cp)* + CH2CHCH2*", "covered_by": "CH2CHCH2*, 2 in the cell, or 1.9 a nm²", "abbreviations": {"Cp": "cyclopentadienyl, C5H5"}, "face": "δ-Ni₂Si(100)", "about": "Part of a network of reactions for the thermal atomic layer deposition of Ni2Si on itself. The slab was cut from the crystal at rev-vdW-DF2's lattice (a = 5.016, b = 3.715, c = 7.040 Å), and is 6.9 Å thick, with its lowest 44% of atoms held and Ni outermost. In rev-vdW-DF2 it had the lowest surface energy, by only 1 to 3%, of 57 endings of 9 low-index faces that aren't polar, each in its smallest cell, at chemical potentials midway between those of the film's equilibria with its two neighbouring solids. In rev-vdW-DF2's tests of this slab with Cl, CO and an adatom, a finer k-mesh than the energies' moved an energy of adsorption by up to 0.007 eV (0.5%), a wider cell (where the site was the same) by 0.009 eV (0.7%), and more held layers by 0.07 eV (5.0%), where the percentages are of those energies' mean size. The film is taken to be this form of the crystal, though it may grow in another, or be amorphous.", "method": "Plane-wave PAW DFT in our DFT code. rev-vdW-DF2 made the structures and vibrations, from starts that learned potentials proposed, and r²SCAN+rVV10, optB88-vdW and RPBE are single points on those structures. optB88-vdW is close kin to rev-vdW-DF2, so their agreement shows little. RPBE has no dispersion, so it binds large fragments too weakly, to the slab and to each other. A star marks what is adsorbed. Energies are electronic, with no zero-point energy unless they say so. PET-MAD ran with D3 dispersion. The slab is Ni48Si24, with its lowest 32 atoms held, in a cell of 1.05 nm² by 25 Å, with a dipole correction. Its k-mesh is 2×2 shifted for structures and 3×3 for energies, which are extrapolated from a Gaussian smearing of 0.2 eV. Each energy had a search for lower electronic states. rev-vdW-DF2's also tested for a magnet, and the other methods have spin only where it found one. In a bond or a structure the slab's atoms are marked (s) and the layer's (l), and z is from the slab's highest atom under the layer alone. Atoms count as bonded within 1.22 times the sum of their covalent radii plus 0.1 Å, and hollows of different stacking aren't told apart. Wavenumbers are with the slab held still, so by the reduced mass the stretch of a bond to one of its atoms is too low, by up to about half where that atom is much the lighter. The layer is held still too, so the stretch of a heavy atom's bond to one of its light atoms can be several times too low. The layer's copies are spectators, and whatever the equation names is added to them. Every structure has that same count, which stay whole on the slab but are arranged anew, and its energy is taken against the layer alone, as its own search arranged it, which needn't be the lowest way. What is added can squeeze the spectators into the rest of a small cell, which can cost more than on a wide face at this coverage. Only a metal atom that is added, bare or in a complex, may bond to spectators, and not if one of its ligands is their like. Any other bond to one counts as another species, and so as another step. Whether such a layer would form, or last at a process's temperature, isn't tested here. Each reactant and product is at its lowest found, in a cell of its own with the whole layer. But Ni(CH2CHCH2)(Cp)* was sought by landing the free molecule, so a lower form may lie behind a barrier. A path may pass through such a form, and the values still count from the given one.", "the_layer_alone_in_rev-vdW-DF2": {"copies_by_their_bonds": {"C to 1 Ni (×3)": 2}}, "search": "The learned potential PET-MAD began 32 scans, tried tops in 80 further arrangements of the spectators, and refined the lowest. DFT tried 4 of its lowest paths, and a lower one may exist. Moves between sites, of the spectators too, are taken to be faster than the step.", "known_errors": ["Against 15 barriers of small molecules on Ru, Rh, Ir and NiAl, derived from measurements (three are those of functionals that match molecular beams, one of them RPBE), the mean absolute error was 0.41 eV (46% of the mean size) in rev-vdW-DF2, 0.50 (55%) in r²SCAN+rVV10, 0.35 (39%) in optB88-vdW and 0.16 (18%) in RPBE. On average rev-vdW-DF2 put the 7 from the gas 0.56 eV (77%) too low, the 5 splittings on the surface 0.29 eV (31%) too low and the 3 recombinations 0.28 eV (22%) too high. In rev-vdW-DF2, 29 differences between them of over 0.2 eV (0.87 on average) were 58% off, and 86% had the right sign. So rev-vdW-DF2 missed our pass mark (0.2 eV and 25%, with differences under 50% off and 85% right in sign). RPBE met it. Trends between faces are barely tested. No measured case had a halogen, a precursor or a large ligand, or was on Mo or a silicide.", "In all 26 whole reactions that were checked against tabulated enthalpies (of metal halides, carbonyls and RuO₄), all four methods put the way from the gaseous precursor to the film too far uphill, by a mean 1.6 to 1.9 eV a molecule (47% to 57% of the mean size). Their spread doesn't show this error, and how it's shared among the steps is unknown.", "That check is of clean faces. Among spectators only two values were checked, water's binding among O on Ru and CO's barrier to burning among O on Rh (with 0.44 of a layer, against the measured 0.5), and the mean absolute error was 0.18 eV (20% of the mean size) in rev-vdW-DF2, 0.33 (37%) in r²SCAN+rVV10, 0.18 (21%) in optB88-vdW and 0.27 (30%) in RPBE. These are too few for a pass.", "A lower arrangement may exist. A fragment that is no step's reactant has seldom had such a start.", "Of 161 random states and tops on covered faces, a search twice as long from another seed found one lower by over 0.1 eV for 29 (18%), by 1.12 eV at most, and only a higher one for 25. It found one for 1 of the 2 that had none.", "In 14 random cases with no spin in the narrower cells, VASP's r²SCAN+rVV10 gave the saddles' heights over their two ends within 0.008 eV of this program's on average (1.0% of their mean size), and 0.04 eV at worst."], "outcome": "In DFT a rough band between a minimum of the reactants and one of the products showed no saddle above both, so the top is the highest minimum on it.", "top_above_the_reactants_eV": {"covered": {"rev-vdW-DF2": 0.61, "r²SCAN+rVV10": 0.73, "optB88-vdW": 0.52, "RPBE": 0.35, "range": "0.38 eV, 69% of their mean size (0.21 eV without RPBE)"}, "clean": {"rev-vdW-DF2": 0.18, "r²SCAN+rVV10": 0.22, "optB88-vdW": 0.14, "RPBE": 0.14}}, "top_above_the_free_molecule_eV": {"covered": {"rev-vdW-DF2": -1.42, "r²SCAN+rVV10": -1.58, "optB88-vdW": -1.44, "RPBE": 0.9, "range": "2.48 eV, 186% of their mean size (0.16 eV without RPBE)", "signs": "differ, but only by RPBE's"}, "clean": {"rev-vdW-DF2": -3.07, "r²SCAN+rVV10": -3.35, "optB88-vdW": -2.96, "RPBE": -1.15}}, "rise_of_the_top_from_the_clean_face_eV": {"rev-vdW-DF2": 1.65, "r²SCAN+rVV10": 1.76, "optB88-vdW": 1.52, "RPBE": 2.05, "range": "0.53 eV, 30% of their mean size (0.24 eV without RPBE)", "signs": "agree"}, "entrance": "PET-MAD pressed the molecule through the layer onto the slab and lifted it off in several ways, and DFT relaxed only the highest point of the lowest one or two, with the height of its centre held and springs that keep its bonds from stretching far, which can raise it. A point whose layer then moved by over 0.8 Å is passed over, so the easiest way in may be lower. It lay 5.1 Å from the slab, and at -0.27 eV against the free molecule in rev-vdW-DF2. So no clear barrier over the gas was seen, but the potential may hide one further in. The layer moved by up to 0.4 Å in that relaxation, so a point further in may lie higher.", "rates": {"about": "By transition-state theory, at kT/h over the highest in free energy of the top and the two sides, with no tunnelling, diffusion or count of equivalent paths. Where two fragments meet, a constant is per site, and is to be multiplied by both coverages. The adsorbate's atoms vibrate harmonically on a rigid slab, with imaginary modes and those under 50 cm⁻¹ raised to that, which understates the entropy of what is loosely bound. They leave out the layer's own vibrations and the entropy of its arrangements. The products apart have no energy here, so no rise to them is counted.", "°C": [200, 300, 400], "forward": {"rev-vdW-DF2_zero_point_change_to_the_top_eV": -0.05, "rev-vdW-DF2_prefactor_over_the_top_at_300_°C_per_s": "1.1e+14", "log10_rate_constant_per_s": {"rev-vdW-DF2": [7.8, 9.0, 9.9], "r²SCAN+rVV10": [6.6, 8.0, 9.0], "optB88-vdW": [8.8, 9.9, 10.6], "RPBE": [10.7, 11.4, 11.9], "range": [4.1, 3.4, 2.9], "range_without_RPBE": [2.2, 1.9, 1.6]}}, "from_the_gas": {"about": "Of an ideal gas that is trapped at every collision, and then either leaves or takes this step, on 15 sites a nm². It assumes a free way to where the path begins, which may be a ready hole in the layer, so the real chance may be orders of magnitude lower.", "collisions_per_site_and_s_at_10_Pa": [6300.0, 5700.0, 5300.0], "log10_chance_per_collision_if_the_way_in_is_free": {"rev-vdW-DF2": [0.0, 0.0, 0.0], "r²SCAN+rVV10": [0.0, 0.0, 0.0], "optB88-vdW": [0.0, 0.0, 0.0], "RPBE": [-14.6, -12.8, -11.5], "range": [14.6, 12.8, 11.5], "range_without_RPBE": [0.0, 0.0, 0.0]}}}, "in_rev-vdW-DF2": {"apart": {"Ni(CH2CHCH2)(Cp)*": "Ni to 1 Ni and 2 Si; C to 1 Ni (×5)"}, "along_the_path": {"before": {"eV_against_the_top_on_the_structures_mesh": -0.52, "parting_Ni1–C7_Å": 2.07, "bonded": "Ni to 3 Ni and 2 Si; C to 2 Ni; C to 1 Ni (×4)"}, "top": {"eV_against_the_top_on_the_structures_mesh": 0.0, "parting_Ni1–C7_Å": 3.58, "bonded": "Ni to 4 Ni and 2 Si; C to 2 Ni; C to 1 Ni (×3)"}, "after": {"eV_against_the_top_on_the_structures_mesh": 0.0, "parting_Ni1–C7_Å": 3.58, "bonded": "Ni to 4 Ni and 2 Si; C to 2 Ni; C to 1 Ni (×3)"}}, "at_the_top": {"bonds_to_the_slab_Å": {"Ni1–Si(s)": [2.28, 2.31], "Ni1–Ni(s)": [2.5, 2.58, 2.76, 2.77], "C2–Ni(s)": [2.11, 2.2], "C10–Ni(s)": [2.1], "C12–Ni(s)": [2.11], "C18–Ni(s)": [2.06]}, "own_bonds_Å": {"C2–C5": 1.47, "C5–C7": 1.35, "C10–C12": 1.42, "Ni1–C14": 2.09, "C12–C14": 1.48, "Ni1–C16": 2.12, "C14–C16": 1.42, "C10–C18": 1.48, "C16–C18": 1.46}, "bader_charge_e": -0.7, "bader_charges_e": {"Ni1": 0.05, "C2": -0.24, "C5": -0.03, "C7": -0.07, "C10": -0.12, "C12": -0.12, "C14": -0.13, "C16": -0.12, "C18": -0.14}, "work_function_eV": {"the_layer_alone": 4.36, "with_it": 4.03}, "wavenumbers_cm-1": "68 94 102 123 128 146 157 168 179 190 209 279 301 306 337 417 571 577 614 683 693 698 727 760 764 835 843 850 929 934 952 962 987 1005 1031 1045 1060 1179 1219 1257 1285 1299 1346 1352 1380 1408 1583 2703 2972 3014 3019 3066 3072 3082 3093 3142 3149", "to_the_nearest_spectators_Å": ["H19–H(l) 1.93", "H9–H(l) 2.12"], "structure_Å": "Ni1 0.00 0.00 0.36; C2 -0.23 -3.84 1.49; H3 -1.19 -4.32 1.83; H4 0.57 -4.60 1.54; C5 0.10 -2.71 2.36; H6 1.16 -2.43 2.35; C7 -0.72 -2.05 3.20; H8 -0.36 -1.25 3.84; H9 -1.77 -2.32 3.30; C10 1.49 2.85 1.73; H11 2.00 3.80 1.94; C12 0.09 2.65 1.85; H13 -0.63 3.41 2.15; C14 -0.15 1.21 2.06; H15 -1.06 0.82 2.53; C16 1.12 0.57 2.08; H17 1.33 -0.40 2.53; C18 2.17 1.54 1.81; H19 3.09 1.48 2.40; Ni(s) -0.47 -0.77 -1.97; Ni(s) 1.14 1.19 -1.62; Si(s) -1.03 1.65 -0.82; Si(s) 1.68 -1.04 -0.84; Ni(s) -2.50 -0.08 -0.81; Ni(s) 0.15 -2.67 -0.33; Ni(s) -1.50 -4.39 -0.10; Ni(s) 0.58 3.21 -0.12; Ni(s) 2.87 0.74 0.04; H(l) 4.88 0.95 1.92; H(l) -3.43 -2.95 2.14"}}, "notes": ["Ni(CH2CHCH2)(Cp)* is bound differently on the clean face (Ni to 3 Ni and 2 Si; C to 2 Ni; C to 1 Ni (×5)), so the two faces' values are of unlike states.", "On the clean face, the saddle's mode hardly changes the reacting Ni–C distance, so it's mainly another motion, such as a turn, a slide or an approach to the slab.", "In RPBE the reactant lies above the free molecule at this structure, so barriers and rates from that state mean little there."], "doubts": ["Some of these results are doubtful; see the notes after them."], "notes_on_the_results": {"doubts": ["Ni(CH2CHCH2)(Cp)* has a ring that lies on the surface, and holds its Ni by only one carbon, so it's well on the way to splitting.", "Ni(CH2CHCH2)(Cp)* on the clean face has a ring that lies on the slab, and holds its Ni by only one carbon, so it's well on the way to splitting."]}, "run_times": ["a search for a fragment's layers with the learned potential PET-MAD (152 atoms): 7,235 s on 16 vCPUs (AMD EPYC).", "anneals by molecular dynamics, and relaxations with a learned potential, and not DFT (88 atoms): 114 s on one shared H100.", "relaxations with a learned potential, and not DFT (88 atoms): 1 s on one shared H100.", "rev-vdW-DF2 relaxation of a slab in our DFT code, 5 runs (88 atoms): 122 to 249 s each on 16 vCPUs (AMD EPYC).", "rev-vdW-DF2 single point on a slab in our DFT code, with a search for lower electronic states, 3 runs (88 to 107 atoms): 39 to 633 s each on 16 vCPUs (AMD EPYC, Intel Xeon).", "a search for a fragment's poses with the learned potential PET-MAD (91 atoms): 1,487 s on 16 vCPUs (AMD EPYC).", "a search for a step's saddles with the learned potential PET-MAD, 2 runs (91 to 107 atoms): 1,648 to 1,893 s each on 16 vCPUs (AMD EPYC).", "a search for a fragment's poses among spectators with the learned potential PET-MAD (107 atoms): 2,567 s on 16 vCPUs (Intel Xeon).", "rev-vdW-DF2 search for a saddle and its ends in our DFT code, with the learned potential PET-MAD choosing the steps (107 atoms): 2,998 s on 16 vCPUs (Intel Xeon).", "r²SCAN+rVV10 single point on a slab in our DFT code, with a search for lower electronic states, 2 runs (88 to 107 atoms): 178 to 221 s each on 16 vCPUs (AMD EPYC).", "optB88-vdW single point on a slab in our DFT code, with a search for lower electronic states, 2 runs (88 to 107 atoms): 48 to 70 s each on 16 vCPUs (AMD EPYC, Intel Xeon).", "RPBE single point on a slab in our DFT code, with a search for lower electronic states, 2 runs (88 to 107 atoms): 54 to 71 s each on 16 vCPUs (AMD EPYC, Intel Xeon).", "rev-vdW-DF2 force constants of an adsorbate by finite differences in our DFT code, 4 runs (107 atoms): 471 to 1,089 s each on 16 vCPUs (AMD EPYC, Intel Xeon)."]}